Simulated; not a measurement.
{"step": "HfH(NH2)CpCl2* → HfH(NH2)CpCl* + Cl*", "abbreviations": {"Cp": "cyclopentadienyl, C5H5"}, "face": "HfN(100)", "about": "Part of a network of reactions for the thermal atomic layer deposition of HfN on itself. The slab was cut from the crystal at rev-vdW-DF2's lattice (a = 4.529 Å), and is 6.9 Å thick, with its lowest 50% of atoms held and Hf and N outermost. In rev-vdW-DF2 it had the lowest surface energy of 6 endings with the film's own formula, of 6 low-index faces that aren't polar, each in its smallest cell. In rev-vdW-DF2's tests of this slab with Cl, CO and an adatom, a finer k-mesh than the energies' moved an energy of adsorption by up to 0.02 eV (1.1%), a wider cell (where the site was the same) by 0.01 eV (0.6%), and more held layers by 0.07 eV (3.0%), where the percentages are of those energies' mean size. Its low work function can bring the program's warning of density in the vacuum, but 7.5 Å more vacuum moved the energies of NH₃, NH₂ and Br by at most 0.001 eV (0.1% of their binding). Vibrations are taken on a rigid slab, so by the reduced mass the stretch of a bond to one of its N, other than H's, can be a quarter or more too low.", "method": "Plane-wave PAW DFT in our DFT code. rev-vdW-DF2 made the structures and vibrations, from starts that learned potentials proposed, and r²SCAN+rVV10, optB88-vdW and RPBE are single points on those structures. optB88-vdW is close kin to rev-vdW-DF2, so their agreement shows little, and RPBE has no dispersion, so it binds large fragments too weakly. A star marks what is adsorbed. Each fragment is alone in its cell on a clean face, where a film that grows is crowded and rough. Energies are electronic, with no zero-point energy unless they say so. The slab is Hf40N40, with its lowest 40 atoms held, in a cell of 1.03 nm² by 25 Å, with a dipole correction. Its k-mesh is 2×2 shifted for structures and 3×3 for energies, which are extrapolated from a Gaussian smearing of 0.2 eV. Each energy had a search for lower electronic states. rev-vdW-DF2's also tested for a magnet, and the other methods have spin only where it found one. Wavenumbers are with the slab held still, so by the reduced mass the stretch of a bond to one of its atoms is too low, by up to about half where that atom is much the lighter. Reactants and products are each at their lowest found, and apart, from runs that aren't among those timed here. Atoms count as bonded within 1.22 times the sum of their covalent radii plus 0.1 Å, and hollows of different stacking aren't told apart.", "search": "The learned potential PET-MAD began 18 scans and 40 guesses with the bonds half made, and refined the lowest, which it also tried at 24 other places. Another learned potential climbed from 32 copies of the lowest tops. DFT tried 3 of the lowest paths, and a lower one may exist. Moves between sites and conformers are taken to be faster than the step. One calculator jumped between all these structures, which is the likely cause of any warning on its trajectory's energy.", "known_errors": ["Against 15 barriers of small molecules on Ru, Rh, Ir and NiAl, derived from measurements (three are those of functionals that match molecular beams, one of them RPBE), the mean absolute error was 0.41 eV (46% of the mean size) in rev-vdW-DF2, 0.50 (55%) in r²SCAN+rVV10, 0.35 (39%) in optB88-vdW and 0.16 (18%) in RPBE. On average rev-vdW-DF2 put the 7 from the gas 0.56 eV (77%) too low, the 5 splittings on the surface 0.29 eV (31%) too low and the 3 recombinations 0.28 eV (22%) too high. In rev-vdW-DF2, 29 differences between them of over 0.2 eV (0.87 on average) were 58% off, and 86% had the right sign. So rev-vdW-DF2 missed our pass mark (0.2 eV and 25%, with differences under 50% off and 85% right in sign). RPBE met it. Trends between faces are barely tested. No measured case had a halogen, a precursor or a large ligand, or was on Mo or a silicide.", "In all 26 whole reactions that were checked against tabulated enthalpies (of metal halides, carbonyls and RuO₄), all four methods put the way from the gaseous precursor to the film too far uphill, by a mean 1.6 to 1.9 eV a molecule (47% to 57% of the mean size). Their spread doesn't show this error, and how it's shared among the steps is unknown.", "A random 162 steps were searched again on PET-MAD alone, about three times as hard and from another seed. In rev-vdW-DF2 its top was over 0.1 eV lower (about 14% of a typical barrier) in 24, and that much higher in 11. Only 10 of the lower ones were converged saddles that lead to the products, and those were at most 0.5 eV lower.", "As a test of the program alone, VASP made r²SCAN+rVV10 single points on the same structures for 1099 steps of smaller fragments without spin. Its barriers differed from our DFT code's by a mean 0.004 eV (0.6% of their mean size), and by at most 0.03."], "outcome": "The top is a saddle that was converged on DFT's forces, with a negative curvature along its mode. DFT relaxations from its two sides gave the structures before and after it. Those could stop at 0.05 eV/Å, so either may be a shelf and no true minimum.", "top_above_the_reactants_eV": {"rev-vdW-DF2": 0.28, "r²SCAN+rVV10": 0.28, "optB88-vdW": 0.27, "RPBE": 0.31, "range": "0.04 eV, 14% of their mean size (0.01 eV without RPBE)"}, "reaction_energy_eV": {"rev-vdW-DF2": -0.34, "r²SCAN+rVV10": -0.45, "optB88-vdW": -0.36, "RPBE": -0.32, "range": "0.13 eV, 35% of their mean size (0.11 eV without RPBE)", "signs": "agree"}, "rates": {"about": "By transition-state theory, at kT/h over the highest in free energy of the top and the two sides, with no tunnelling, diffusion or count of equivalent paths. Where two fragments meet, a constant is per site, and is to be multiplied by both coverages. The adsorbate's atoms vibrate harmonically on a rigid slab, with imaginary modes and those under 50 cm⁻¹ raised to that, which understates the entropy of what is loosely bound.", "°C": [200, 300, 400], "forward": {"rev-vdW-DF2_zero_point_change_to_the_top_eV": -0.01, "rev-vdW-DF2_prefactor_over_the_top_at_300_°C_per_s": "2.2e+12", "log10_rate_constant_per_s": {"rev-vdW-DF2": [9.4, 9.9, 10.3], "r²SCAN+rVV10": [9.4, 9.9, 10.3], "optB88-vdW": [9.6, 10.1, 10.4], "RPBE": [9.2, 9.7, 10.1], "range": [0.4, 0.4, 0.3], "range_without_RPBE": [0.2, 0.2, 0.1]}}, "backward": {"rev-vdW-DF2_zero_point_change_to_the_top_eV": 0.03, "rev-vdW-DF2_prefactor_over_the_top_at_300_°C_per_s": "1.5e+12", "log10_rate_constant_per_s": {"rev-vdW-DF2": [5.2, 6.4, 7.3], "r²SCAN+rVV10": [4.0, 5.4, 6.4], "optB88-vdW": [5.1, 6.3, 7.2], "RPBE": [5.1, 6.4, 7.2], "range": [1.2, 1.0, 0.9], "range_without_RPBE": [1.2, 1.0, 0.9]}}}, "in_rev-vdW-DF2": {"apart": {"HfH(NH2)CpCl2*": "Hf to 4 Hf and 1 N; Cl to 1 Hf (×2); H to 1 Hf; N to 1 Hf", "HfH(NH2)CpCl*": "Hf to 4 Hf and 1 N; Cl to 1 Hf; H to 1 Hf; N to 1 Hf", "Cl*": "Cl to 1 Hf"}, "along_the_path": {"before": {"eV_against_the_top_on_the_structures_mesh": -0.28, "parting_Hf1–Cl12_Å": 2.62, "bonded": "Hf to 4 Hf and 1 N; Cl to 1 Hf (×2); H to 1 Hf; N to 1 Hf"}, "top": {"eV_against_the_top_on_the_structures_mesh": 0.0, "parting_Hf1–Cl12_Å": 3.3, "bonded": "Hf to 4 Hf and 1 N; Cl to 2 Hf; Cl to 1 Hf; H to 1 Hf; N to 1 Hf"}, "after": {"eV_against_the_top_on_the_structures_mesh": -0.72, "parting_Hf1–Cl12_Å": 5.05, "bonded": "Hf to 4 Hf and 1 N; Cl to 1 Hf (×2); H to 1 Hf; N to 1 Hf"}}, "at_the_top": {"bonds_to_the_slab_Å": {"Hf1–N(s)": [2.31], "Hf1–Hf(s)": [3.22, 3.36, 3.37, 3.54], "Cl12–Hf(s)": [2.61, 3.13], "Cl13–Hf(s)": [2.6], "H14–Hf(s)": [1.95], "N15–Hf(s)": [2.24]}, "own_bonds_Å": {"Hf1–C2": 2.56, "Hf1–C4": 2.56, "C2–C4": 1.42, "Hf1–C6": 2.53, "C4–C6": 1.42, "Hf1–C8": 2.49, "C6–C8": 1.42, "Hf1–C10": 2.5, "C2–C10": 1.42, "C8–C10": 1.42, "Hf1–Cl13": 2.59, "Hf1–H14": 1.94, "Hf1–N15": 2.21}, "bader_charge_e": -1.11, "bader_charges_e": {"Hf1": 2.01, "C2": -0.12, "C4": -0.14, "C6": -0.15, "C8": -0.15, "C10": -0.17, "Cl12": -0.75, "Cl13": -0.72, "N15": -1.29}, "work_function_eV": {"clean": 2.87, "with_it": 3.25}, "d_band_centre_of_the_bonded_atoms_when_clean_eV": 1.44, "largest_move_of_a_slab_atom_Å": 0.16, "wavenumbers_cm-1": "65i 52 62 67 90 98 113 123 134 164 213 230 234 244 272 274 424 446 482 535 598 601 700 731 786 792 812 833 835 877 896 1005 1008 1054 1055 1127 1155 1247 1359 1367 1428 1430 1483 1613 3126 3138 3147 3157 3169 3344 3420", "structure_Å": "Hf1 0.00 0.00 2.44; C2 -0.50 -1.79 4.20; H3 -0.99 -2.71 3.90; C4 -1.15 -0.62 4.65; H5 -2.23 -0.48 4.75; C6 -0.16 0.35 4.94; H7 -0.33 1.36 5.30; C8 1.11 -0.23 4.66; H9 2.07 0.26 4.77; C10 0.89 -1.55 4.19; H11 1.67 -2.25 3.89; Cl12 3.26 -0.47 2.34; Cl13 1.01 2.38 2.55; H14 -1.08 -1.52 1.89; N15 -1.92 1.06 2.24; H16 -1.93 1.94 2.77; H17 -2.71 0.51 2.58; Hf(s) -0.93 -1.84 -0.03; Hf(s) 1.11 2.26 -0.04; Hf(s) -1.98 1.22 0.00; Hf(s) 2.15 -0.84 0.01; N(s) 0.10 0.22 0.15; Hf(s) 5.10 0.19 -0.11"}}, "run_times": ["a search for a fragment's poses with the learned potential PET-MAD (97 atoms): 653 s on 16 vCPUs (Intel Xeon).", "a search for a step's saddles with the learned potential PET-MAD (97 atoms): 1,049 s on 16 vCPUs (Intel Xeon).", "rev-vdW-DF2 search for a saddle and its ends in our DFT code, with the learned potential PET-MAD choosing the steps (97 atoms): 1,893 s on 16 vCPUs (Intel Xeon).", "rev-vdW-DF2 relaxation of a slab in our DFT code (80 atoms): 41 s on 16 vCPUs (AMD EPYC).", "rev-vdW-DF2 single point on a slab in our DFT code, with a search for lower electronic states, 3 runs (80 to 97 atoms): 50 to 816 s each on 16 vCPUs (AMD EPYC, Intel Xeon).", "r²SCAN+rVV10 single point on a slab in our DFT code, with a search for lower electronic states, 2 runs (80 to 97 atoms): 185 to 355 s each on 16 vCPUs (AMD EPYC, Intel Xeon).", "optB88-vdW single point on a slab in our DFT code, with a search for lower electronic states, 2 runs (80 to 97 atoms): 68 to 119 s each on 16 vCPUs (AMD EPYC).", "RPBE single point on a slab in our DFT code, with a search for lower electronic states, 2 runs (80 to 97 atoms): 60 to 76 s each on 16 vCPUs (AMD EPYC).", "searches for saddles and their ends with a learned potential, and not DFT (97 atoms): 33 s on one shared H100.", "rev-vdW-DF2 force constants of an adsorbate by finite differences in our DFT code, 3 runs (97 atoms): 1,022 to 1,968 s each on 16 vCPUs (AMD EPYC, Intel Xeon)."]}